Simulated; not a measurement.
{"formula": "YTiZn4", "space_group": "F-43m", "property": "electric field gradients and quadrupole couplings", "method": {"name": "r²SCAN", "program": "dft", "known_error": "In our tests on 74 crystals, none a known magnet or with a U, 83 quadrupole couplings lay typically 10% from the measured ones, but small ones can be far off, and in four salts with nearly degenerate d orbitals Fe's Mössbauer splittings were mostly 1.6 to 3 times too large."}, "notes": ["The gradients are for atoms at rest. Vzz is the tensor's principal value of largest size. A coupling is the size of eQVzz/h, for the isotope's tabulated quadrupole moment Q (Stone, IAEA, INDC(NDS)-0833, 2021).", "The gradients are those of the magnetic state, whose order, uneven filling of the orbitals or slight distortion can give a site a gradient or an asymmetry that the structure's symmetry forbids. Where it makes a site's atoms differ, the largest is given. An NQR line leaves out the hyperfine field of that order, which would split it.", "The remaining notes are on the crystal's structure and ground state.", "r²SCAN can give a metal moments that are too large, or that the real one lacks, and can choose the wrong order."], "caution": "The crystal's structure or ground state is in some doubt; see the notes after the results.", "structure": {"cell": {"a": 7.412}, "sites": [["Y", "4a", 0, 0, 0], ["Ti", "4c", 0.25, 0.25, 0.25], ["Zn", "16e", 0.6242, 0.6242, 0.6242]], "relaxed_in": "r²SCAN", "starting_structure": "a calculated one from the Alexandria database"}, "values": {"sites": {"Y": {"Vzz_1e21_V_per_m2": 0.0}, "Ti": {"Vzz_1e21_V_per_m2": 0.0}, "Zn": {"Vzz_1e21_V_per_m2": 2.68, "asymmetry": 0.0, "Vzz_axis": "along ⟨111⟩", "isotope": "67Zn", "quadrupole_coupling_size_MHz": 7.9, "highest_NQR_line_MHz": 2.37}}}, "ground_state": {"method": "r²SCAN", "program": "dft", "energy_above_hull_meV_per_atom": 69, "magnetic_order": "ferromagnetic", "kind_of_order_is_decided_in_this_method": false}, "notes_on_the_results": {"notes": ["Among the atoms of Zn, Vzz lies along 4 different directions.", "The remaining notes are on the crystal's structure and ground state.", "The magnetic order is undecided, since the lowest states are too close to rank with confidence."]}, "run_times": {"this_property": ["r²SCAN single point with electric field gradients (6 atoms, 16×16×16 k-mesh, spin-polarised): 45 s on 16 vCPUs (Intel Xeon).", "r²SCAN single point with electric field gradients (6 atoms, 12×12×12 k-mesh, spin-polarised): 29 s on 4 vCPUs (AMD EPYC).", "Together these used 14 vCPU-minutes."]}}